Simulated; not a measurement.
{"formula": "AlVO4", "space_group": "P-1", "property": "large polarons", "method": {"name": "r²SCAN, by Fröhlich's model and Feynman's solution of it, from the band masses, the Born charges and the vibrations at Γ", "program": "dft", "known_error": "In our tests on six simple semiconductors and halides, the electrons' coupling lay within 20% of the value that follows from measurements in five (listed by Devreese, arXiv:cond-mat/0004497) and was half of it in CuCl (whose measured phonon we took from memory), and holes, edges of d or f bands and compounds of Pb, Bi or Po weren't tested."}, "notes": ["Masses are in electron masses, at the polar phonons' energy from each band edge, and α is the Fröhlich coupling. The model leaves out short-range forces, which can trap a carrier whatever its α.", "Here k is in the reciprocal vectors of the cell that is given.", "The remaining notes are on the crystal's structure and ground state.", "In our tests on thirteen oxides of pentavalent V, the gap in r²SCAN was from 13% narrower than the measured one to 30% wider, and more often wider."], "structure": {"cell": {"a": 6.523, "b": 7.744, "c": 9.119, "alpha": 96.2, "beta": 107.21, "gamma": 101.43}, "sites": [["Al", "2i", 0.0372, 0.1926, 0.4924], ["Al", "2i", 0.251, 0.8004, 0.0918], ["Al", "2i", 0.4609, 0.383, 0.7102], ["V", "2i", 0.0029, 0.4963, 0.7553], ["V", "2i", 0.196, 0.1003, 0.8439], ["V", "2i", 0.4832, 0.1997, 0.3751], ["O", "2i", 0.0425, 0.2006, 0.9255], ["O", "2i", 0.0493, 0.0233, 0.6427], ["O", "2i", 0.0493, 0.349, 0.3521], ["O", "2i", 0.1553, 0.3685, 0.6741], ["O", "2i", 0.1594, 0.5977, 0.9319], ["O", "2i", 0.2486, 0.6354, 0.2365], ["O", "2i", 0.2528, 0.7971, 0.5326], ["O", "2i", 0.2578, 0.9351, 0.9343], ["O", "2i", 0.3546, 0.2267, 0.5239], ["O", "2i", 0.3583, 0.0093, 0.2461], ["O", "2i", 0.4563, 0.2428, 0.8612], ["O", "2i", 0.4778, 0.3818, 0.2851]], "relaxed_in": "r²SCAN", "starting_structure": "a calculated one from the Materials Project"}, "values": {"electron_frohlich_coupling": null, "electron_polaron_binding_meV": null, "electron_polaron_mass_m_e": null, "hole_frohlich_coupling": 5.2, "hole_polaron_binding_meV": null, "hole_polaron_mass_m_e": null, "mean_longitudinal_polar_phonon_meV": 91}, "ground_state": {"method": "r²SCAN", "program": "dft", "energy_above_hull_meV_per_atom": 0, "magnetic_order": "none"}, "notes_on_the_results": {"notes": ["ε∞ is 3.61 and ε₀ is 8.65, and 1/ε∞ − 1/ε₀, as a mean over directions, is 0.161. The longitudinal polar modes that screen most lie between 58 and 132 meV.", "Electrons, at a point near k = (0.09, 0.52, −0.41): the conductivity mass is 20, and α uses ⟨√m⟩² = 24. Summed over the polar modes, α is 9.81, and with a mean phonon of 91 meV the length √(ħ/2mω) is 1.3 Å. The polaron is bound by 1190 meV, and its mass is 2600. By direction and band, the masses run from about 15 to 48 or more, so one mass stands for them only roughly. The polaron's binding and mass are unsure, since so strongly coupled a carrier may well trap itself and hop, which a large polaron's model doesn't describe. None of these numbers for the electrons counts as a value, since in r²SCAN another valley, or a flat stretch of the band, lies within 0.05 eV of their edge, and the model leaves that out.", "Holes, at the zone-boundary point k = (0.5, −0.5, 0): the conductivity mass is 5.6, and α uses ⟨√m⟩² = 6.7. Summed over the polar modes, α is 5.20, and with a mean phonon of 91 meV the length √(ħ/2mω) is 2.5 Å. The polaron is bound by 511 meV, and its mass is 31. With the band's anisotropy, the coupling is taken to add to the polaron's mass as α = 5.68 would in a round band. By direction and band, the masses run from about 3.9 to 14 or more, so one mass stands for them only roughly. The polaron's binding and mass count as no value, and α is rough, since the length is too short for a model that treats the crystal as a continuum."]}, "run_times": {"this_property": ["r²SCAN DFPT Γ-point phonons, permittivity and Born charges with their ground state (36 atoms, 24 k-points): 32 min on 16 vCPUs (AMD EPYC).", "r²SCAN single point with band energies, 5 runs (36 atoms, 24 k-points): from 7 s (bands at 1 k-point) to 72 s (bands at 189 k-points) on 16 vCPUs (AMD EPYC), summing to 2.8 min.", "Together these used 9.4 vCPU-hours."]}}